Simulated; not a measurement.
{"formula": "Sr2HfO4", "space_group": "Pbam", "property": "orbital make-up of the electronic states", "method": {"name": "r²SCAN, with Löwdin's projections of the states", "program": "our DFT code", "known_error": "In our tests on 61 crystals, our DFT code and VASP agreed within 0.05 eV on a centre and 1 point on a share nine times in ten, but another choice of orbitals often changes a share by 10 to 60% of itself, and typically moves a centre by 0.1 eV, or by 0.3 for an early metal's d and 0.7 for a metal's p."}, "notes": ["Our DFT code projects the states on free atoms' orbitals, made orthogonal by Löwdin's method, and our own script averages over energy, so counts and shares are approximate.", "A shell's centre is the mean energy of the middle 80% of its filled states, over all its element's atoms, and its marks are the means around their 10% and 90% points. Its count includes its share of the bonds, so a formally empty shell has one too.", "What a shell has below the lowest energy that is counted, as in the 2s bands of N, O and F, is left out, so its count can be short.", "Energies are from the valence-band top, and states are counted down to −12 eV. A shell may have gaps between its marks, so its centre is a mean and needn't be a level. Weight in a distant band can pull a mark far out, and the centre too.", "The shares of the highest filled and the lowest empty state are means over any states that are degenerate with them. Those within 0.3 eV can differ, since a flatter band nearby can outweigh that state.", "The rest of the states lies in shells that aren't named, such as most elements' outer s, or in no orbital, as between the atoms. Most metals' empty p shells aren't projected on, so their neighbours' counts and shares take in part of that weight.", "The empty d shell of Sr is projected on for the shares, and not for the counts.", "The d shell of Sr is wide enough to take in part of the neighbours' states, so its weight in the filled states can be too high.", "These states are calculated without spin–orbit coupling, which would split Hf 5d.", "The remaining notes are on the crystal's structure and ground state.", "The gap in r²SCAN is typically 20 to 30% too narrow, by our tests."], "caution": "The crystal's structure or ground state is in some doubt; see the notes after the results.", "structure": {"cell": {"a": 6.047, "b": 10.249, "c": 3.352}, "sites": [["Sr", "4g", 0.0665, 0.3204, 0], ["Hf", "2b", 0, 0, 0.5], ["O", "4g", 0.2129, 0.0461, 0], ["O", "4h", 0.1314, 0.8149, 0.5]], "relaxed_in": "r²SCAN", "starting_structure": "a calculated one from the Materials Project"}, "values": {"filled_shells": {"Hf 5d": {"electrons_per_atom": 1.7, "centre_eV": -2.48, "lower_mark_eV": -3.2, "upper_mark_eV": -1.5}, "O 2p": {"electrons_per_atom": 5.2, "centre_eV": -1.49, "lower_mark_eV": -2.9, "upper_mark_eV": -0.4}}, "shares_within_0.3_eV_of_the_valence_band_top_percent": {"O 2p": 94, "Sr 4d": 2, "the rest": 3}, "shares_within_0.3_eV_of_the_conduction_band_bottom_percent": {"Sr 4d": 31, "Hf 5d": 25, "O 2p": 9, "the rest": 34}, "shares_of_the_highest_filled_state_percent": {"O 2p": 97, "Sr 4d": 1, "the rest": 3}, "shares_of_the_lowest_empty_state_percent": {"Sr 4d": 31, "Hf 5d": 23, "O 2p": 7, "the rest": 39}}, "ground_state": {"method": "r²SCAN", "program": "our DFT code", "energy_above_hull_meV_per_atom": 47, "magnetic_order": "none"}, "notes_on_the_results": {"notes": ["The remaining notes are on the crystal's structure and ground state.", "Another structure of this formula, one from the Materials Project in space group P4_2/ncm, lies 36 meV per atom below the crystal."]}, "run_times": {"this_property": ["Our DFT code, r²SCAN single point with density of states, 2 runs (14 atoms, 96 k-points, 918-point k-mesh for the density of states): 21 to 24 s each on 16 vCPUs (AMD EPYC).", "Of these, the runs added for the analysis of the shells (methods run: r²SCAN) used 5.6 vCPU-minutes.", "Of these, the runs added for the analysis of the band edges (methods run: r²SCAN) used 6.4 vCPU-minutes.", "A calculation may also rest on runs that weren't added for it."]}}